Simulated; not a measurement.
{"formula": "LaSbP2", "space_group": "Cm", "property": "electric field gradients and quadrupole couplings", "method": {"name": "r²SCAN", "program": "dft", "known_error": "In our tests on 74 crystals, 83 quadrupole couplings of various elements lay typically 10% from the measured ones, and within 25% four times in five, though small ones can be far off."}, "notes": ["The gradients are for atoms at rest. Vzz is the tensor's principal value of largest size. A coupling is the size of eQVzz/h, for the isotope's tabulated quadrupole moment Q (Stone, IAEA, INDC(NDS)-0833, 2021). A site's number counts its element's sites in the structure's order.", "Spin–orbit coupling is left out, which can move the gradients at and beside Sb. In our tests it moved some heavy elements' by next to nothing, and Bi's in Bi₂Se₃ by over half."], "caution": "Some of these results are doubtful; see the notes after them.", "values": {"sites": {"La": {"Vzz_1e21_V_per_m2": 9.06, "asymmetry": 0.21, "isotope": "139La", "quadrupole_coupling_size_MHz": 45.1, "highest_NQR_line_MHz": 9.63}, "Sb": {"Vzz_1e21_V_per_m2": -22.7, "asymmetry": 0.41, "Vzz_axis": "at 23° to its shortest bond (to P)", "isotope": "121Sb", "quadrupole_coupling_size_MHz": 298, "highest_NQR_line_MHz": 86.5}, "P1": {"Vzz_1e21_V_per_m2": 11.6, "asymmetry": 0.03}, "P2": {"Vzz_1e21_V_per_m2": -10.7, "asymmetry": 0.18}}}, "structure": {"cell": {"a": 11.361, "b": 3.999, "c": 4.36, "beta": 91.62}, "sites": [["La", "2a", 0, 0, 0], ["Sb", "2a", 0.237, 0, 0.5487], ["P", "2a", 0.4525, 0, 0.4979], ["P", "2a", 0.721, 0, 0.9509]], "relaxed_in": "r²SCAN", "starting_structure": "a calculated one from the Alexandria database"}, "ground_state": {"method": "r²SCAN", "program": "dft", "energy_above_hull_meV_per_atom": 86, "magnetic_order": "none"}, "notes_on_the_results": {"notes": ["By Löwdin's projections, Sb's p orbital along the axis of Vzz holds 1.06 electrons, and the two across it 0.90 each on average. These counts move charge from anions to cations, so they compare only between sites with like neighbours, and to about 0.03 electron. In our tests an imbalance of under 0.2 electron followed the gradient poorly.", "At La, P1 and P2, a coarser mesh of k-points may change the gradient by up to a quarter, or by 0.04 × 10²¹ V/m² where it is small.", "The remaining notes are on the crystal's structure and ground state.", "The ground state's bands, in r²SCAN, touch or overlap only slightly, and that functional can close a real gap."]}, "run_times": {"this_property": ["r²SCAN single point with electric field gradients, 2 runs (4 atoms): 25 s (4,200 k-points) and 49 s (10,584 k-points) on 16 vCPUs (AMD EPYC).", "r²SCAN single point (4 atoms, 2,112 k-points): 18 s on 16 vCPUs (AMD EPYC).", "Together these used 25 vCPU-minutes."]}}